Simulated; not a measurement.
{"formula": "La4PdGa12", "space_group": "Im-3m", "property": "relaxed structure and formation energy", "method": {"name": "r²SCAN", "program": "dft", "known_error": "On alloys and other crystals with few anions or none in our tests, it missed measured formation enthalpies by 0.05 eV per atom and volumes by 1.5% on average. Its competing phases and elements may have used any of our builds. Put on one zero, their energies agreed within 0.13 meV per atom in nine of ten, but about one magnetic run in fifty ended in another state."}, "notes": ["A learned potential took the relaxation's first steps, and DFT finished it. No distortion of lower symmetry was looked for, except any that an order of spins or orbitals brings, so the crystal may be unstable against one.", "The hull is built from a list of measured and predicted phases of these elements, in the same method. Most of those were relaxed by a learned potential and then loosely by DFT, which in a few left the potential's cell as it was.", "In our tests the cohesive energies of 22 transition metals missed by 0.4 eV per atom on average, and a compound carries its elements' errors in proportion.", "The states at the Fermi level are averaged over about 0.1 eV.", "A label such as Ga1 counts that element's sites, in the structure's order.", "The formation energy is relative to double hcp La, fcc Pd (ferromagnetic in r²SCAN, unlike the real metal; the moments lower that metal by about 10 meV per Pd atom) and α-Ga.", "Our list of phases has no other structure of this formula, so none was compared."], "structure": {"cell": {"a": 8.9}, "sites": [["La", "8c", 0.25, 0.25, 0.25], ["Pd", "2a", 0, 0, 0], ["Ga", "12d", 0.25, 0, 0.5], ["Ga", "12e", 0.3002, 0, 0]], "relaxed_in": "r²SCAN", "before_relaxation": {"source": "a calculated one from the Alexandria database", "space_group": "Im-3m", "cell": {"a": 8.933}, "sites": [["La", "8c", 0.25, 0.25, 0.25], ["Pd", "2a", 0, 0, 0], ["Ga", "12d", 0.25, 0, 0.5], ["Ga", "12e", 0.2978, 0, 0]]}}, "values": {"formation_energy_eV_per_atom": -0.629, "energy_above_hull_meV_per_atom": 94, "cohesive_energy_eV_per_atom": 3.8, "band_gap_eV": 0.0, "states_at_fermi_level_per_eV_per_atom": 0.26, "unenhanced_sommerfeld_coefficient_mJ_per_K2_per_mol_of_atoms": 0.62, "density_g_per_cm3": 7.06, "volume_Å3_per_atom": 20.73, "magnetic_order": "none", "dimensions_of_bonding": 3, "is_polar": false, "nearest_neighbours_Å": {"Pd–Ga": 2.67, "Ga–Ga": 2.85, "La–Ga": 3.15}, "neighbours": {"La": "12 Ga (6 at 3.15 and 6 at 3.18 Å) [cuboctahedron]", "Pd": "6 Ga at 2.67 Å [octahedron]", "Ga1": "8 Ga (4 at 2.85 and 4 at 3.15 Å) and 4 La at 3.15 Å [cuboctahedron]", "Ga2": "1 Pd at 2.67 Å, 4 Ga at 2.85 Å and 4 La at 3.18 Å"}, "shortest_distances_of_other_pairs_Å": {"La–Pd": 3.85}, "lowest_mixture_of_other_formulas": [{"formula": "La3Ga8", "space_group": "Immm", "share_of_atoms": 0.485, "formation_energy_eV_per_atom": -0.727, "structure_is_from": "Alexandria"}, {"formula": "La2PdGa7", "space_group": "P4mm", "share_of_atoms": 0.441, "formation_energy_eV_per_atom": -0.704, "structure_is_by_analogy": true}, {"formula": "LaPdGa3", "space_group": "Cmcm", "share_of_atoms": 0.073, "formation_energy_eV_per_atom": -0.816, "structure_is_by_analogy": true}], "energy_above_that_mixture_meV_per_atom": 94}, "notes_on_the_results": {"notes": ["The relaxed crystal is itself among the listed phases, one built by analogy with a form of Tb₄PdGa₁₂.", "No moments survive from a start with parallel spins."]}, "run_times": {"relaxation_and_ground_state": ["The learned potential PET-MAD, first guess at the structure, which DFT may not use (17 atoms): 14 s on 4 vCPUs (Intel Xeon).", "r²SCAN single point, 4 runs (17 atoms): from 7 s (5×5×5 k-mesh, light settings) to 34 s (7×7×7 k-mesh) on 4 vCPUs, summing to 84 s.", "r²SCAN relaxation (17 atoms, 5×5×5 k-mesh, 4 steps): 7 s on 16 vCPUs (Intel Xeon).", "r²SCAN single point with band energies (17 atoms, 5×5×5 k-mesh, bands at 47 k-points): 9 s on 16 vCPUs (AMD EPYC).", "Together these used 11 vCPU-minutes."]}}